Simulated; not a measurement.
{"title": "Ge in place of Si, by its depth in H-covered 4H-SiC(11-20)", "sort": "surface segregation", "process": "epitaxy on 4H-SiC from the vapour, or its doping, pretreatment or contamination", "equation": "Ge (deep) + Si (shallow) → Ge (shallow) + Si (deep)", "surface": "H-covered 4H-SiC(11-20): the unreconstructed a-plane. Each dangling bond bears H.", "series": [{"series": "surface segregation, as the dopant changes (its sublattice: Si sites; crystal: 4H-SiC; face: (11-20); cover: H)", "what_changes": "the dopant", "here": "Ge"}, {"series": "surface segregation, as the face changes (dopant: Ge; its sublattice: Si sites; crystal: 4H-SiC; cover: H)", "what_changes": "the face", "here": "(11-20)"}], "method": {"slab": "The slab has 8 atomic layers, and was built at the bulk's r²SCAN+rVV10 lattice constants. Its lowest layer is held, as is the underside's ending of H. The top's reconstruction and cover were chosen, and weren't tested against others. The dopant was relaxed from the lattice's sites. No other form, such as an interstitial, was searched for. For this record DFT relaxed all but the 32 held atoms of the slab's 160 (GeSi₆₃C₆₄H₃₂), in a periodic cell of 10.65 by 10.07 Å at 90° (1.07 nm²) that is 25 Å high. Any DFT that went into making the slab beforehand, as for its lattice constants, was done in our DFT code, another plane-wave PAW code.", "dft": "Plane-wave PAW DFT in VASP 6.6.1, with a cutoff of 500 eV, a 2×2 mesh of k-points shifted from Γ by 0.5 and 0.5 of a step, Gaussian smearing of 0.02 eV and a dipole correction. The PAW datasets are VASP's C_GW_new, Ge_d, H_GW and Si, whose projectors are applied in real space on slabs. Structures were converged on r²SCAN+rVV10's own forces, to 0.03 eV/Å unless a doubt says otherwise, by our optimiser, in which a learned potential only chooses the next point. Each energy is then a single point from a fresh start, with its total moment held at a whole number. Where a closed shell on a slab had orbitals that polarise easily, or a narrow gap, a start with opposed moments was tried too, and a triplet if that won, if the gap was narrow or, in r²SCAN+rVV10, if one atom had filled and empty levels close together. A molecule with a small gap was tried at other total moments. Other methods began from r²SCAN+rVV10's moments, and on a slab kept an open shell's total. The lowest state is given, and that search can miss a lower one. The values in HSE06-D3(BJ), rev-vdW-DF2 and RPBE are such single points on r²SCAN+rVV10's structures, and not those methods' own minima or saddles. RPBE has no dispersion term, so can put a state that dispersion binds, as it does a large adsorbed molecule, far too high. Short launches in RPBE start each run, seed its spins, and print the charges of r²SCAN+rVV10's orbitals, which they then hold still. Their energies and forces, of which VASP can warn, aren't used.", "search": "Each slab was relaxed by DFT from the built lattice, with no search for rebuilt forms, so a lower form may exist."}, "known_errors": ["This sort of step missed our check against measurements. Against 6 measured segregation enthalpies on Si(001) and Ge(001), r²SCAN+rVV10 was off by 0.29 eV on average (53% of their mean size), and too low in 4. On the same structures the error was 0.30 eV (53%) in HSE06-D3(BJ), 0.26 eV (47%) in rev-vdW-DF2, 0.28 eV (51%) in RPBE. Of 9 differences over 0.3 eV between those cases, r²SCAN+rVV10 had the right sign in 8, and was off by 0.39 eV (72%) on average. The references are all one laboratory's, from growth that may not have reached equilibrium, and no compound was checked. These checks, and any counts of repeated searches, are from calculations in our DFT code, another code. On our DFT code's structures for 81 cases, VASP's barriers and energies differed from that code's by a mean 0.016 eV in r²SCAN+rVV10 (1.4% of their mean size), by 0.009 eV or less in HSE06-D3(BJ) and RPBE (under 1%), and by 0.031 eV in rev-vdW-DF2 (3%). In the 38 quickest of 64 cases that were repeated whole, r²SCAN+rVV10's values differed by a median 0.013 eV (1%). But three of those searches ended with another path or site, and had values up to fourfold, or 1.5 eV, apart.", "In our DFT code, a finer k-mesh moved barriers and reaction energies by under 0.01 eV on average (under 1%), and by 0.17 eV at most.", "Segregation energies can depend more on the k-mesh than that average, where the dopant gives a carrier. A dopant can also give its carrier to the surface's own states, and its energy then needn't have levelled off by the deep reference's layer. Those tests were in our DFT code.", "Energies are electronic ones, extrapolated to no smearing, with no zero-point, thermal or entropy terms and no spin–orbit coupling. They hold for this slab and coverage, and the slab's size wasn't varied for this case."], "values": [{"quantity": "segregation energy to the top atomic layer", "definition": "The neutral slab's energy with the Ge atom there, less that with it in the fifth atomic layer, so it's negative where the shallower site is favoured. There is one Ge atom to 107 Å² of the face, so neither state is the dilute bulk's. Where a layer has several such sites, the lowest counts. In a covered site the Ge atom starts bonded to that site's H.", "eV": {"r²SCAN+rVV10": -0.21, "HSE06-D3(BJ)": -0.24, "rev-vdW-DF2": -0.26, "RPBE": -0.25}, "agreement": "The slab's 3 methods with dispersion agree on the sign, and span 0.05 eV, or 24% of r²SCAN+rVV10's value. RPBE, without dispersion, has the same sign as r²SCAN+rVV10."}, {"quantity": "segregation energy to the second atomic layer", "definition": "As for the value before, at this site.", "eV": {"r²SCAN+rVV10": -0.02, "HSE06-D3(BJ)": -0.02, "rev-vdW-DF2": -0.03, "RPBE": -0.03}, "agreement": "The slab's 3 methods with dispersion agree on the sign, and span 0.01 eV."}, {"quantity": "segregation energy to the third atomic layer", "definition": "As for the value before, at this site.", "eV": {"r²SCAN+rVV10": -0.01, "HSE06-D3(BJ)": 0.0, "rev-vdW-DF2": -0.01, "RPBE": -0.01}, "agreement": "The slab's 3 methods with dispersion span 0.01 eV."}, {"quantity": "segregation energy to the fourth atomic layer", "definition": "As for the value before, at this site.", "eV": {"r²SCAN+rVV10": 0.0, "HSE06-D3(BJ)": 0.0, "rev-vdW-DF2": 0.0, "RPBE": 0.0}, "agreement": "The slab's 3 methods with dispersion span 0.00 eV."}], "notes": ["HSE06-D3(BJ)'s exact exchange is on VASP's coarser grid (PRECFOCK = Fast). "], "states": {"about": "All of these are r²SCAN+rVV10's, unless a key names another method. An atom's number is its place in the cell, and a bonded neighbour is any atom within about 1.3 times the sum of the covalent radii, which at a saddle can be a mere contact. A slab's gap and edges are those of the whole thin slab at its k-points, surface states and underside included, so they aren't the material's own. Those points omit Γ, so they can overstate even the slab's gap, and serve only to compare states. The dipole is the whole cell's, and is positive where its positive end is on top. Bader's charges are from VASP's smooth valence density, in basins that critic2 found, and in tests lay up to 0.23 e from those of our DFT code (about 6% of Si's, and 10% of H's). ", "each": [{"state": "Ge in the top atomic layer", "formula": "GeSi₆₃C₆₄H₃₂", "forms_relaxed_by_dft": 2, "bonded_neighbours_Å": {"Ge9": "H159 1.54, C8 1.95, C11 1.95, C23 1.97"}, "bader_charges_e": {"Ge9": 1.45}, "gap_eV": {"r²SCAN+rVV10": 3.54, "HSE06-D3(BJ)": 4.13}, "band_edges_from_the_vacuum_eV": {"r²SCAN+rVV10": {"highest_filled": -5.42, "lowest_empty": -1.88}, "HSE06-D3(BJ)": {"highest_filled": -5.79, "lowest_empty": -1.65}}, "dipole_e_Å": 0.03, "positions_Å": "C8 6.25 4.37 17.95; Ge9 4.42 5.04 18.03; C11 4.45 6.99 17.95; C23 3.53 4.39 16.40; H159 3.72 4.56 19.30"}, {"state": "Ge in the second atomic layer", "formula": "GeSi₆₃C₆₄H₃₂", "forms_relaxed_by_dft": 2, "bonded_neighbours_Å": {"Ge25": "C23 1.95, C27 1.96, C7 1.96, C39 1.96"}, "bader_charges_e": {"Ge25": 1.49}, "gap_eV": {"r²SCAN+rVV10": 3.54, "HSE06-D3(BJ)": 4.14}, "band_edges_from_the_vacuum_eV": {"r²SCAN+rVV10": {"highest_filled": -5.44, "lowest_empty": -1.9}, "HSE06-D3(BJ)": {"highest_filled": -5.82, "lowest_empty": -1.68}}, "dipole_e_Å": 0.01, "positions_Å": "C7 0.81 4.35 18.02; C23 3.61 4.38 16.44; Ge25 1.77 5.03 16.46; C27 1.78 6.99 16.43; C39 0.86 4.38 14.84"}, {"state": "Ge in the third atomic layer", "formula": "GeSi₆₃C₆₄H₃₂", "forms_relaxed_by_dft": 2, "bonded_neighbours_Å": {"Ge41": "C40 1.95, C55 1.96, C43 1.96, C23 1.96"}, "bader_charges_e": {"Ge41": 1.48}, "gap_eV": {"r²SCAN+rVV10": 3.53, "HSE06-D3(BJ)": 4.13}, "band_edges_from_the_vacuum_eV": {"r²SCAN+rVV10": {"highest_filled": -5.45, "lowest_empty": -1.92}, "HSE06-D3(BJ)": {"highest_filled": -5.83, "lowest_empty": -1.7}}, "dipole_e_Å": 0.0, "positions_Å": "C23 3.52 4.38 16.50; C40 6.28 4.38 14.89; Ge41 4.44 5.04 14.90; C43 4.44 7.00 14.89; C55 3.52 4.38 13.30"}, {"state": "Ge in the fourth atomic layer", "formula": "GeSi₆₃C₆₄H₃₂", "forms_relaxed_by_dft": 2, "bonded_neighbours_Å": {"Ge57": "C71 1.95, C39 1.95, C55 1.96, C59 1.96"}, "bader_charges_e": {"Ge57": 1.49}, "gap_eV": {"r²SCAN+rVV10": 3.53, "HSE06-D3(BJ)": 4.13}, "band_edges_from_the_vacuum_eV": {"r²SCAN+rVV10": {"highest_filled": -5.44, "lowest_empty": -1.9}, "HSE06-D3(BJ)": {"highest_filled": -5.82, "lowest_empty": -1.69}}, "dipole_e_Å": 0.01, "positions_Å": "C39 0.86 4.38 14.95; C55 3.62 4.38 13.36; Ge57 1.77 5.04 13.36; C59 1.78 7.00 13.35; C71 0.86 4.38 11.76"}, {"state": "Ge in the fifth atomic layer", "formula": "GeSi₆₃C₆₄H₃₂", "forms_relaxed_by_dft": 2, "bonded_neighbours_Å": {"Ge73": "C87 1.95, C72 1.96, C55 1.96, C75 1.96"}, "bader_charges_e": {"Ge73": 1.49}, "gap_eV": {"r²SCAN+rVV10": 3.53, "HSE06-D3(BJ)": 4.13}, "band_edges_from_the_vacuum_eV": {"r²SCAN+rVV10": {"highest_filled": -5.44, "lowest_empty": -1.91}, "HSE06-D3(BJ)": {"highest_filled": -5.83, "lowest_empty": -1.7}}, "dipole_e_Å": 0.0, "positions_Å": "C55 3.52 4.38 13.42; C72 6.28 4.38 11.82; Ge73 4.44 5.04 11.82; C75 4.44 7.00 11.82; C87 3.52 4.38 10.22"}]}, "run_times": ["r²SCAN+rVV10 relaxation in VASP, with the learned potential PET-MAD choosing the steps, 10 runs (160 atoms): 363 to 763 s each on 32 vCPUs (AMD EPYC, Intel Xeon).", "r²SCAN+rVV10 single point in VASP, after a rough start in RPBE, 10 runs (160 atoms): 370 to 570 s each on 32 vCPUs (AMD EPYC, Intel Xeon).", "rev-vdW-DF2 single point in VASP, after a rough start in RPBE, 5 runs (160 atoms): 355 to 401 s each on 16 vCPUs (AMD EPYC, Intel Xeon).", "RPBE single point in VASP, after a rough start in RPBE, 5 runs (160 atoms): 285 to 460 s each on 16 vCPUs (AMD EPYC, Intel Xeon).", "HSE06-D3(BJ) single point in VASP, after a rough start in RPBE, 5 runs (160 atoms): 1,841 to 3,705 s each on 32 vCPUs (AMD EPYC, Intel Xeon)."]}